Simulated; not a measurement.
{"formula": "Y3CuN", "space_group": "Cmcm", "property": "electric field gradients and quadrupole couplings", "method": {"name": "r²SCAN", "program": "dft", "known_error": "In our tests on 74 crystals, none a known magnet or with a U, 83 quadrupole couplings lay typically 10% from the measured ones, but small ones can be far off, and in four salts with nearly degenerate d orbitals Fe's Mössbauer splittings were mostly 1.6 to 3 times too large."}, "notes": ["The gradients are for atoms at rest. Vzz is the tensor's principal value of largest size. A coupling is the size of eQVzz/h, for the isotope's tabulated quadrupole moment Q (Stone, IAEA, INDC(NDS)-0833, 2021). A site's number counts its element's sites in the structure's order.", "The gradients are those of the magnetic state, whose order, uneven filling of the orbitals or slight distortion can give a site a gradient or an asymmetry that the structure's symmetry forbids. Where it makes a site's atoms differ, the largest is given. An NQR line leaves out the hyperfine field of that order, which would split it.", "The remaining notes are on the crystal's structure and ground state.", "r²SCAN can give a metal moments that are too large, or that the real one lacks, and can choose the wrong order."], "caution": "Some of these results are doubtful; see the notes after them.", "values": {"sites": {"Y1": {"Vzz_1e21_V_per_m2": -7.5, "asymmetry": 0.04}, "Y2": {"Vzz_1e21_V_per_m2": 6.54, "asymmetry": 0.48}, "Cu": {"Vzz_1e21_V_per_m2": 4.31, "asymmetry": 0.02, "Vzz_axis": "along a", "isotope": "63Cu", "quadrupole_coupling_size_MHz": 22.9, "highest_NQR_line_MHz": 11.5}, "N": {"Vzz_1e21_V_per_m2": 0.85, "asymmetry": 0.48, "isotope": "14N", "quadrupole_coupling_size_MHz": 0.42, "highest_NQR_line_MHz": 0.366}}}, "structure": {"cell": {"a": 3.539, "b": 12.397, "c": 9.483}, "sites": [["Y", "4c", 0, 0.0652, 0.25], ["Y", "8f", 0, 0.3748, 0.0617], ["Cu", "4c", 0, 0.7498, 0.25], ["N", "4a", 0, 0, 0]], "relaxed_in": "r²SCAN", "starting_structure": "a calculated one from the Alexandria database"}, "ground_state": {"method": "r²SCAN", "program": "dft", "energy_above_hull_meV_per_atom": 64, "magnetic_order": "ferromagnetic", "kind_of_order_is_decided_in_this_method": false}, "notes_on_the_results": {"notes": ["By Löwdin's projections, Cu's d orbitals hold 9.69 electrons, and dxy + dx²−y² − (dxz + dyz)/2 − dz² is −0.02, with z along the axis of Vzz. These counts move charge from anions to cations, so they compare only between sites with like neighbours, and to about 0.03 electron. A positive imbalance makes Vzz more positive, but uneven p orbitals, which aren't counted, often outweigh it.", "At Y1, Y2 and N, a coarser mesh of k-points may change the gradient by up to a quarter, or by 0.04 × 10²¹ V/m² where it is small.", "The remaining notes are on the crystal's structure and ground state.", "The magnetic order is undecided, since a rougher run with opposed spins, which are slight within the atomic spheres, ended near or below parallel spins and wasn't followed up."]}, "run_times": {"this_property": ["r²SCAN single point with electric field gradients, 2 runs (10 atoms, spin-polarised): 56 s (960 k-points) and 1.9 min (1,920 k-points) on 16 vCPUs (AMD EPYC).", "r²SCAN single point (10 atoms, 432 k-points, spin-polarised): 43 s on 16 vCPUs (AMD EPYC).", "Together these used 57 vCPU-minutes."]}}